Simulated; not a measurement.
{"formula": "NaNdFeWO6", "space_group": "P2_1", "property": "effective masses", "method": {"name": "r²SCAN+U without spin–orbit coupling or phonons, as the bare bands' conductivity masses, averaged over each edge's carriers at 300 K", "program": "Our DFT code and BoltzTraP2 26.3.1"}, "notes": ["A carrier's mass is the harmonic mean over directions.", "The distance to the next band is the least at one k-point, among the states within 0.1 eV of the edge.", "Spin–orbit coupling on its heavy atoms can change the masses markedly.", "Real 4f levels, which are left out, can lie within the gap, and then take the place of a band edge.", "The moments are held in their order, which a real crystal may have lost at 300 K. Another order, even of nearly the same energy, can halve or double a heavy mass.", "Values are capped at 50 mₑ. A heavier mass is only rough, and the interpolation's noise can make it far too light.", "These masses can depend strongly on the U, and with the same U two codes differed by a quarter in one of our tests. Real carriers in such a crystal may hop as small polarons, which are left out.", "The remaining notes are on the crystal's structure and ground state.", "Nd is calculated as trivalent, with its 4f electrons held in the core, so their moment and levels are left out. Its PAW file is pslibrary's, regenerated with an added f projector that was set by agreement with VASP.", "The ground state's band edges weren't searched for again with spin–orbit coupling, so its gap with that may be too wide. VASP's runs for spin–orbit coupling didn't start from the ground state's filling of the orbitals, and with a U they may have ended in others.", "In our tests on oxides, the gap in r²SCAN with a U missed measured ones by 0.5 eV on average, and was about as often too wide as too narrow.", "With spin–orbit coupling a gap in r²SCAN+U is usually too narrow, so it needn't be nearer the real one than the gap without.", "The ground state's values with spin–orbit coupling are our DFT code's without it, plus the changes that VASP finds in r²SCAN+U, since our DFT code can't add it with our PAW files that hold 4f electrons in the core.", "r²SCAN+U can choose the wrong magnetic order, or give one to a crystal that really has none."], "caution": "Some of these results are doubtful; see the notes after them.", "values": {"electron_mass_mₑ": 12, "electron_masses_by_direction_mₑ": {"along b": 9.1, "at 8° from the normal to the ab plane": 11, "at 8° from a": 20}, "electron_density_of_states_mass_mₑ": 12, "effective_density_of_conduction_states_at_300_K_per_cm3": 1.1e+21, "distance_to_the_next_conduction_band_of_its_spin_eV": 0.0, "hole_mass_mₑ": 7.7, "hole_masses_by_direction_mₑ": {"along b": 2.6, "at 21° from [10−1]": "over 50", "along [101]": "over 50"}, "hole_density_of_states_mass_mₑ": 16, "effective_density_of_valence_states_at_300_K_per_cm3": 1.5e+21, "distance_to_the_next_valence_band_of_its_spin_eV": 0.0}, "structure": {"cell": {"a": 5.519, "b": 5.634, "c": 7.791, "beta": 89.96}, "sites": [["Na", "2a", 0.2443, 0, 0.5005], ["Nd", "2a", 0.2613, 0.0851, 0.0003], ["Fe", "2a", 0.2495, 0.5385, 0.254], ["W", "2a", 0.2453, 0.5333, 0.7325], ["O", "2a", 0.0355, 0.215, 0.2804], ["O", "2a", 0.0741, 0.2455, 0.7169], ["O", "2a", 0.1616, 0.5104, 0.9974], ["O", "2a", 0.3342, 0.56, 0.5079], ["O", "2a", 0.4448, 0.8009, 0.8063], ["O", "2a", 0.4781, 0.8355, 0.1939]], "relaxed_in": "r²SCAN+U (U = 2.5 eV on Fe and 3 eV on W)", "starting_structure": "a calculated one from the Materials Project"}, "ground_state": {"method": "r²SCAN+U", "program": "our DFT code", "energy_above_hull_meV_per_atom": 0, "magnetic_order_without_4f_moments": "antiferromagnetic"}, "notes_on_the_results": {"notes": ["Holes: 2.58 mₑ along b, 400 at 21° from [10−1] and 1100 along [101], with a harmonic mean of 7.67. Their density-of-states mass, with all bands and valleys, is 15.5 mₑ. Two bands of one spin meet at the edge.", "The magnetic cell is twice as large as the crystal's primitive cell. That folds the bands, so the next band can be the same one, brought from another wavevector.", "The remaining notes are on the crystal's structure and ground state.", "The lowest calculated mixture of competing phases rests on the fitted energy of Fe, with which that metal's compounds are usually off by 0.1 eV for each of its atoms, and seldom by over 0.3. Alloys and other metal-rich compounds of Fe are left out in r²SCAN+U, and one of them might lower the mixture."], "on_the_method": {"known_error": "We have no test on magnets or on bands as narrow as its electrons' and holes', whose masses depend strongly on the functional and the U, and whose real carriers often hop as small polarons."}}, "run_times": {"this_property": ["Our DFT code, r²SCAN+U single point with band energies, 6 runs (40 atoms, 80 k-points, spin-polarised): from 82 s (bands at 2 k-points) to 7.3 min (bands at 320 k-points) on 16 vCPUs (AMD EPYC), summing to 25 min.", "BoltzTraP2, band interpolation and Boltzmann transport (40 atoms, 22 bands, 301 irreducible k-points): 8 s on 4 vCPUs (AMD EPYC).", "Together these used 6.6 vCPU-hours."]}}